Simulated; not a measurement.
{"material": "amorphous Y₂O₃ on monolayer WS₂", "family": "amorphous insulators on monolayer channels", "design": {"channel": "WS2", "host": "Y", "guest": null, "share": 0.5, "nitrogen": 0}, "what": "band alignment of amorphous Y₂O₃ and monolayer WS₂, as the mean of 7 stacks", "method": "A stack is periodic, with one perfect trigonal prismatic sheet of 12 formula units between the two faces of a film of the insulator. The film was melted and quenched alone by the learned potential PET-MAD, with every mass set to 25 u, and four hydrogens on each face, which extra anions balance (two H₂O in an oxide). Restraints kept it within 21 Å, the anions apart, and each hydrogen on an anion near its face. That potential, with D3's dispersion, laid the sheet on the film and set the stack's height. Then r²SCAN+rVV10 relaxed its atoms for up to about eight steps at Γ, and r²SCAN at one other k-point lined up the sheet and the film's middle by the potentials at their atoms. The insulator's edges are medians over 3 cells of the glass alone, which PET-MAD quenched and r²SCAN relaxed. They are from PBE0 with 1/ε∞ of exact exchange, in one snapshot of PET-MAD's zero-point and 300 K vibrations. The sheet is cut from the 2H crystal, as r²SCAN+rVV10 relaxes that. Its edges are the free sheet's in HSE06, each moved as spin–orbit coupling moves r²SCAN's. The code is our DFT code, but for the crystal, the spin–orbit shifts and the glass's ε∞, which are VASP's. VASP is version 6.6.1, in our patched build r9 for the channel, and its unpatched build for the permittivity. Stacks and cells of the glass are tested by their structures, with limits of our own, and those that fail are left out of the means. A stack fails if its film flew apart in the melt, if its film is polarised, if it holds a molecule of N₂, or if it partly crystallised. A cell of the glass fails for either of the last two reasons, and also counts as partly crystallised if neighbouring cations' bond-order vectors q₆ overlap by over 0.5 on average. One with a bond between two anions is also run in r²SCAN on 2×2×2 k-points, and fails unless it has a gap of at least 0.5 eV there. Any that fail several tests are counted under only one. The method's own check against measurements was made without these tests. A film counts as polarised if its ions' formal charges, such as −2 for O, add up to a dipole of over 15 e Å, or if its potential varies by over 1 eV with depth. That potential is r²SCAN's at the atoms, less the bulk glass's, averaged over each of six layers 3 Å deep, and without the part that the two surfaces share in the median of this design's films. The optical permittivity is from r²SCAN in VASP.", "check_against_measurements": {"summary": "This method failed its check, against 20 barriers for holes by photoemission on MoS₂ and WS₂ of one or more layers. A change of insulator was 1.31 eV off (root mean square), where 0.5 was allowed and predicting no change gives 1.28. The values were 1.0 eV off, and the worst, one each of TiO₂ and ZnO, 2.5 eV. Three changes of channel on silica were 0.95 eV off, against 0.57. Six conduction edges by internal photoemission were from 0.4 eV too low to 1.4 eV too high. These figures are from before hydrogen was tethered to the anions in the melt. The channel's gap, which the barrier for electrons subtracts, is unchecked, as are the density, the permittivity and the bonds.", "properties": {}}, "caveats": ["A stack has a gap if r²SCAN gives it over 0.3 eV at its one k-point. The others are averaged in, and the mean is unsound if they are the majority.", "By our own rule, a cell is partly crystallised if its cations' strongest Bragg peak is over half a perfect crystal's. Glassy ones have 0.15 to 0.4 of it, and some lie between.", "The hybrid's gaps of these glasses can miss those of real films by about 2 eV either way. Silica's is 9.9 eV against a measured 8.9 (Afanas'ev and Stesmans, 2000).", "The quick quench leaves defects in some films, such as molecules of water, or silicon with under four anions."], "caution": "Some of these results are doubtful; see the notes after them.", "percent_of_stacks_with_a_gap": null, "channel_gap_ev": 2.09, "values": {"electron_barrier_ev": null, "hole_barrier_ev": null, "insulator_gap_ev": 5.552, "density_g_cm3": 4.978, "optical_permittivity": 3.784}, "standard_errors_of_sampling": {"electron_barrier_ev": null, "hole_barrier_ev": null, "insulator_gap_ev": 0.144, "density_g_cm3": 0.019, "optical_permittivity": 0.021}, "standard_deviation_between_stacks_ev": null, "with_the_glass_edges_from": {"r2scan": {"electron_barrier_ev": null, "hole_barrier_ev": null}, "hse06": {"electron_barrier_ev": null, "hole_barrier_ev": null}, "dielectric_dependent_pbe0_at_rest": {"electron_barrier_ev": null, "hole_barrier_ev": null}}, "tests_of_the_structures": {"stacks": {"calculated": 16, "passed": 7, "partly_crystallised": 9}, "cells_of_the_glass": {"calculated": 6, "passed": 3, "partly_crystallised": 3}}, "estimate_for_four_sheets": {"how": "No such stack was calculated. Four free sheets' edges are placed by the potentials at their outermost sheet's atoms, in the monolayer's line-up. They are from a 6×6 k-mesh, which can widen the gap by about 0.1 eV.", "electron_barrier_ev": null, "hole_barrier_ev": null, "channel_gap_ev": 1.674}, "definitions": "The barrier for holes is the channel's valence edge less the insulator's, and that for electrons is the insulator's conduction edge less the channel's. By our own rule, the glass's valence edge passes over one filled level for every 20 anions, which in oxides usually puts it 0.2 to 0.7 eV under the highest, and with nitrogen can put it further. Its conduction edge passes over up to as many empty levels that are spread over fewer than ten atoms.", "notes_on_the_results": {"caveats": ["The barriers rest on the dipoles of the film's faces, which the potential and the assumed amount of hydrogen set, and the standard errors leave that out. The potential feels no long-range field, and nothing keeps a film unpolarised. So a stack's barriers are for the film's middle, between faces whose own can differ by up to 1 eV in the stacks that count. An insulator that is grown on a sheet may meet it quite differently, and its screening of the sheet's gap isn't included."], "why_null": "The main method's barriers for holes are left null, as their mean misses the measurements on this pair by over 1 eV. So are any other method's that miss by as much, and any estimate that is made from them. Those for electrons share the same line-up and weren't compared, so they're doubtful too. Values of percent_of_stacks_with_a_gap, electron_barrier_ev, hole_barrier_ev and standard_deviation_between_stacks_ev that aren't known to be sound are left out."}, "run_times": ["r²SCAN and HSE06 on the channel in our DFT code, 2 runs (3 to 12 atoms): 22 to 28 s each on 16 vCPUs (AMD EPYC, Intel Xeon).", "melt, quench and vibrations of the glass with PET-MAD, 6 runs (100 atoms): 794 to 1,457 s each on 4 vCPUs (AMD EPYC, Intel Xeon).", "r²SCAN relaxation of the glass in our DFT code, 6 runs (100 atoms): 71 to 793 s each on 16 vCPUs (AMD EPYC, Intel Xeon).", "levels of the glass in our DFT code, once with HSE06 and twice with dielectric-dependent PBE0, 6 runs (100 atoms): 268 to 374 s each on 16 vCPUs (AMD EPYC, Intel Xeon).", "melt and quench of the film with PET-MAD, 16 runs (122 atoms): 1,244 to 1,571 s each on 4 vCPUs (AMD EPYC).", "relaxation of the sheet on the film with PET-MAD and D3, 16 runs (158 atoms): 348 to 735 s each on 4 vCPUs (AMD EPYC).", "r²SCAN+rVV10 relaxation of the stack in our DFT code, 16 runs (158 atoms): 58 to 243 s each on 16 vCPUs (AMD EPYC, Intel Xeon)."]}